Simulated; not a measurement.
{"formula": "Sc2Pd2In", "space_group": "Immm", "property": "Bader charges", "method": {"name": "r²SCAN, with Bader's analysis of the density", "program": "our DFT code", "known_error": "In our tests on over 100 crystals, our DFT code's and VASP's mean charges of an element differed by 0.01 e in the median, and by about 0.3 e at most, in perchlorates, where our DFT code's match a calculation with all the electrons."}, "notes": ["A Bader charge is not an oxidation state: in a salt it's usually smaller, and in an alloy it also counts how the atoms share the space.", "Our own script averages the atoms' charges, and gives any maximum of the density on a bond between two like atoms of a non-metal or metalloid to those atoms.", "Electrons between the atoms, as in an electride, count as an atom's unless the density has a maximum there."], "caution": "The crystal's structure or ground state is in some doubt; see the notes after the results.", "structure": {"cell": {"a": 4.537, "b": 5.646, "c": 7.539}, "sites": [["Sc", "4i", 0, 0, 0.2978], ["Pd", "4g", 0, 0.2707, 0], ["In", "2b", 0, 0.5, 0.5]], "relaxed_in": "r²SCAN", "starting_structure": "a calculated one from the Alexandria database"}, "values": {"mean_charges_e": {"Sc": 1.57, "Pd": -1.4, "In": -0.33}, "mean_basin_volumes_Å3": {"Sc": 11.9, "Pd": 24.5, "In": 23.8}}, "ground_state": {"method": "r²SCAN", "program": "our DFT code", "energy_above_hull_meV_per_atom": 75, "magnetic_order": "none"}, "notes_on_the_results": {"notes": ["The remaining notes are on the crystal's structure and ground state.", "The crystal lies 75 meV per atom above another structure of this formula, one built by analogy with a form of Lu₂Pd₂In, in space group P4/mbm."]}, "run_times": {"this_property": ["Our DFT code, r²SCAN single point with Bader charges (5 atoms, 1,152 k-points): 33 s on 4 vCPUs (Intel Xeon)."]}}